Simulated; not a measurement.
{"formula": "Mg4TeSe2S", "space_group": "P-4m2", "property": "point defect", "of": {"defect": "F on Se's site"}, "method": {"name": "r²SCAN+rVV10 supercell at one k-point, searched from several starting structures in PBEsol, corrected for its size, and set against HSE06's band edges", "program": "VASP 6.6.1, with our DFT code for the band edges and the permittivity, and pydefect 0.10.1 for the correction"}, "notes": ["Charges from +1 to −3 were calculated, in a supercell of 48 atoms whose images lie 9.5 Å apart. There, at one mean-value k-point, away from Γ, VASP relaxed 21 defect structures with PBEsol, and then, with r²SCAN+rVV10, the best at each charge that the defect held. A relaxation stops, often at its first step in the second functional, once it is predicted to gain under 4 meV more in the first or 8 meV in the second, and that gain is counted. One that runs out of steps may have up to 50 meV left. The size correction (after Kumagai and Oba) uses a static permittivity of 6.8 to 6.9 by axis.", "The remaining notes are on the crystal's structure and ground state.", "The gap in r²SCAN+rVV10 is typically 20 to 30% too narrow, by our tests."], "caution": "Some of these results are doubtful; see the notes after them.", "values": {"host_band_gap_eV": 2.86, "stable_charges": [1, -1], "further_charges_may_be_stable": true, "transition_levels": [{"charges": "+1/-1", "above_valence_band_eV": 2.02, "below_conduction_band_eV": 0.85}], "formation_energy_with_fermi_level_at_valence_band_top_eV": {"+1": -0.01, "-1": 4.03, "-2": 7.53}, "formation_energy_with_fermi_level_in_mid_gap_eV": 1.42, "growth_for_these_energies": {"favours_the_defect": "most", "chemical_potentials_from_elements_at_0_K_eV": {"F": -5.81, "Se": -2.95}, "in_equilibrium_with": ["the phases into which the crystal would decompose, in its place", "elemental Mg", "solid MgSe from the Materials Project", "solid MgF₂ from the Materials Project"]}}, "structure": {"cell": {"a": 4.259, "c": 11.794}, "sites": [["Mg", "2g", 0, 0.5, 0.1467], ["Mg", "2g", 0, 0.5, 0.6077], ["Te", "1a", 0, 0, 0], ["Se", "2f", 0.5, 0.5, 0.2702], ["S", "1d", 0, 0, 0.5]], "relaxed_in": "r²SCAN+rVV10", "starting_structure": "a calculated one, made by putting other elements into a structure from the Materials Project or the Crystallography Open Database and relaxing it with the learned potential PET-OMat"}, "ground_state": {"method": "r²SCAN+rVV10", "program": "our DFT code", "energy_above_hull_meV_per_atom": 48, "magnetic_order": "none"}, "notes_on_the_results": {"notes": ["Aligned by the mean electrostatic potential, HSE06's valence-band top lies 0.30 eV below r²SCAN+rVV10's, and its conduction-band bottom 0.03 eV above r²SCAN+rVV10's, whose gap is 2.53 eV with the supercell's settings. These values leave out spin–orbit coupling, which narrows the ground state's gap by 0.05 eV. Unless it is said below, a deep level stays put while those edges move, so its depth changes by that edge's shift.", "The level (+1/−1) is where those two charges cross, but the charge 0 may be stable between them, since the search for a trapped electron found only one that has at most a quarter of its orbital on any one atom, and whose depth this method can't give. The charge of −1 may not be stable at all, since the state at a charge of 0 may lie lower.", "At a charge of +1, it has 2 Mg at 1.90 Å, where Se had 4 Mg at 2.58 Å (of which 2 Mg are now 4.87 Å away), and lies 1.1 Å off the site, and 2 Mg atoms have moved 1.6 Å away from the defect's site. At a charge of −1, it has 4 Mg at 2.02 to 2.42 Å, where Se had 4 Mg at 2.58 Å (of which 2 Mg are now 4.04 Å away), and lies 2.3 Å off the site.", "These energies put the crystal 48 meV per atom above its competing phases of other formulas, so it is taken as level with them, which narrows the chemical potentials' range or fixes them.", "These further numbers aren't settled. A state at a charge of 0 isn't counted, since a carrier might trap itself more deeply. If it is counted, then by r²SCAN+rVV10's own states, at +1, 0, −1, −2 and −3, the metastable (+1/0) lies 0.76 eV below the conduction-band bottom. At a charge of 0 the search for a trapped electron found one that is bound by 0.20 eV, but only 23% of it lies on its leading atom. The distortion that traps the electron costs 0.79 eV, so that its light would peak at 1.87 eV.", "With the Fermi level at the valence-band top, the formation energy is 11.58 eV at a charge of −3. By these runs that charge is never stable, and in a larger cell the defect may not keep it.", "F₂ is taken as no richer than at 1000 K and 1 bar, and all else is at 0 K. With the Fermi level less than 0.01 eV above the valence-band top its energy is below zero, so it would form until it had pushed the Fermi level back.", "At a charge of −1 it has moved so far that it is really an interstitial beside a vacancy. Only the nearest neighbours are listed, so longer bonds may be left out. HSE06 often makes so wide a gap too narrow, by a few tenths of an eV or, in the widest, by over 2 eV, so levels may lie further from one edge or both than is given, and one just inside the true gap may be missed. The edges' error also passes into the formation energies of charged states, and of those with a shallow or localised carrier."], "on_the_method": {"known_error": "Twenty donors' levels were 0.15 eV from measured ones on average, but the seven deeper than 0.1 eV were 0.4 off and the worst 1.4; formation energies were 0.5 eV off for Schottky and Frenkel pairs, nearly all in halides, and a like calculation of neutral oxygen vacancies was 0.8 eV off."}}, "run_times": {"this_property": ["Our DFT code, r²SCAN single point, 2 runs (8 atoms): 8 s (50 k-points) and 14 s (196 k-points) on 4 vCPUs (AMD EPYC).", "Our DFT code, r²SCAN single point with band energies, 2 runs (8 atoms, 50 k-points): 8 s (bands at 11 k-points) and 14 s (bands at 41 k-points) on 4 vCPUs (AMD EPYC).", "Our DFT code, HSE06 single point with band energies (8 atoms, 50 k-points, bands at 3 k-points): 52 s on 16 vCPUs (AMD EPYC).", "Our DFT code, r²SCAN single point with band energies (8 atoms, 147 k-points, bands at 4 k-points): 11 s on 4 vCPUs (AMD EPYC).", "Our DFT code, r²SCAN DFPT Γ-point phonons, permittivity and Born charges with their ground state (8 atoms, 100 k-points, further k-points of its own for the field's response): 35 s on 16 vCPUs (AMD EPYC).", "pydefect, finite-size charge corrections, 24 runs: 2 to 6 s each on 4 vCPUs (AMD EPYC), summing to 70 s.", "Its runs, timed or not, include those on the perfect crystal, and any on an element, but not those behind its hull of competing phases."]}}